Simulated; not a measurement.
{"what": "The passage of one K atom through monolayer 1H-TaS₂ with two S vacancies, one in each face and as close as they can be.", "series": ["Metals through monolayer 1H-TaS₂ with two S vacancies, one in each face and as close as they can be (the metal changes)", "K through openings in monolayer 1H-TaS₂ (the opening changes)", "K through sheets with two chalcogen vacancies, one in each face and as close as they can be (the sheet changes)"], "method": "Plane-wave PAW DFT in our DFT code, with a smooth cutoff about 330 eV, Gaussian smearing of 0.1 eV, a dipole correction and a search for lower electronic states at each minimum and top. Structures, and every value that names no other method, are from rev-vdW-DF2 on a shifted 2×2 k-mesh, at its own lattice constant. The values of r²SCAN+rVV10, RPBE are single points at those structures, and not their own minima or saddles. RPBE has no dispersion. In our tests r²SCAN+rVV10 made cells of this sheet magnetic with no guest, which is probably false and makes that method's values noisy. Each value under energies includes the change that rev-vdW-DF2 gave on a shifted 4×4 k-mesh. The periodic cell is neutral, with one guest, and the sheet free-standing, with no substrate, metal film or field. Energies are static, with no zero-point or thermal terms, and with collinear spin and no spin–orbit coupling.", "search": "The learned potential PET-MAD-S 1.6 proposed the structures: it dropped the atom on up to ten spots of each face (or of one, where they're alike) and put it at 16 random places in the sheet, all within 2.5 Å of the defect's middle, and relaxed 11 ways through, of which 3 had their minima relaxed in DFT. The minima and tops given here were then relaxed in rev-vdW-DF2, with every atom free and the cell fixed, the tops by a climbing elastic band. The atom was also dropped into the widest channel in rev-vdW-DF2 itself. The path is the lowest over all those hops, which may be joined through copies by symmetry. Hops that looked far lower than the highest weren't climbed. No path was tried on which the atom stays behind in place of one of the sheet's, so a lower route may exist. The landings and the path were chosen on the coarser k-mesh. In choosing the deepest minimum, one more within 0.15 eV of the lowest was also compared on the finer one.", "lab_check": "The barriers are unchecked, as we found no measured one for a metal's passage through a known opening. Against related measurements, mostly on supported sheets or bulk crystals, r²SCAN+rVV10 missed two of our marks. Taking a top under the free atom's energy plus 0.3 eV as passable, it gave 4 of 5 reported outcomes (3 of them inferred with DFT's help), but not the only one that was blocked, Au at bilayer silica. For K on graphene it gave a binding 46% (0.46 eV) stronger, and a height just over 7% lower, than those on graphite, against marks of 25% and 7%. It met our marks on 6 bond lengths in graphene's holes (1.2% off on average; 4 are EXAFS fits of N-doped carbon powders) and on adatoms' sites and magnetism (5 of 6 right, but not Co's site).", "known_errors": "The search can miss a lower path or minimum. A second one, with other random starts and twice the effort, moved 5 of 58 random cases' barriers by over 0.1 eV: one down by 0.4 eV (53%), and four up by 8 to 14%. Another learned potential led DFT to a barrier over 0.1 eV lower in 2 of 27 (by 4 to 5%), and to such a deeper minimum in 1 of 28 (by 7% of its binding). Cells about twice as large moved 10 barriers by 0.05 eV on average (1.5% of their mean, but 45% of the smallest), and their binding energies by up to 7%, though the cases that depend most on the k-mesh weren't among them. In 4 cases VASP, on the same structures, differed by up to 0.02 eV in the barrier (at most 8%) and up to 0.13 eV in the binding energy (29% of that one).", "definitions": "A minimum counts if the guest has pulled none of the sheet's atoms from its place and lies within 3.3 Å of the defect's axis, or else only where no other was found. A landing is the lowest such one that an atom dropped from that side relaxed into, which can lie within the sheet, or at which the proposed paths stopped at over 2.1 Å from the middle on that side, if the way from there has the same top. A barrier is the path's top over that landing, so it leaves out the energy to get away again afterwards. The binding energy is the free atom's and the empty sheet's, less that of the deepest minimum that counts, which needn't lie on the path. A height is over the sheet's middle plane, as that lies about the atom. The solid metal is bcc K.", "empty_sheet": {"cell": "Ta16S30", "unstrained_lattice_constant_A": 3.325, "faces_are_alike": true, "widest_straight_channel_radius_to_the_nuclei_A": 1.89, "cell_moment_muB": {"rev-vdW-DF2": 0.0, "r²SCAN+rVV10": 0.42, "RPBE": 0.0}, "work_function_of_the_upper_face_eV": 5.96, "about": "This is the lowest form that was found from starts near the plain cut. One whose atoms have hopped to other sites could be lower.", "largest_move_as_the_opening_relaxed_A": 0.08}, "free_atom_moment_muB": {"rev-vdW-DF2": 1.0, "r²SCAN+rVV10": 1.0, "RPBE": 1.0}, "energies": {"barrier_from_above_eV": {"rev-vdW-DF2": 4.34, "r²SCAN+rVV10": 4.45, "RPBE": 4.6}, "binding_energy_eV": {"rev-vdW-DF2": 3.12, "r²SCAN+rVV10": 3.37, "RPBE": 2.79}, "top_over_the_free_atom_eV": {"rev-vdW-DF2": 1.22, "r²SCAN+rVV10": 1.09, "RPBE": 1.81}, "deepest_minimum_over_the_solid_metal_eV": {"rev-vdW-DF2": -2.29}, "top_over_the_solid_metal_eV": {"rev-vdW-DF2": 2.05}, "deepest_minimum_over_an_adatom_on_the_perfect_sheet_eV": {"rev-vdW-DF2": 0.28, "r²SCAN+rVV10": 0.14, "RPBE": 0.21}, "top_over_an_adatom_on_the_perfect_sheet_eV": {"rev-vdW-DF2": 4.62, "r²SCAN+rVV10": 4.59, "RPBE": 4.8}}, "agreement": {"barrier_from_above": "The 3 functionals span 0.26 eV (6% of rev-vdW-DF2's value), and agree on the sign.", "binding_energy": "The 3 functionals span 0.58 eV (19% of rev-vdW-DF2's value), and agree on the sign.", "top_over_the_free_atom": "The 3 functionals span 0.72 eV (59% of rev-vdW-DF2's value), and agree on the sign."}, "rates": {"about": "log₁₀ of the passages a second of an atom at the upper landing, by Arrhenius's law with an assumed, and not calculated, attempt frequency of 10¹³ per second. It leaves out getting away on the far side, and the atom's leaving by easier ways.", "at_100_C": {"rev-vdW-DF2": -45.6, "r²SCAN+rVV10": -47.1, "RPBE": -49.1, "spread_in_decades": 3.5}, "at_400_C": {"rev-vdW-DF2": -19.5, "r²SCAN+rVV10": -20.3, "RPBE": -21.4, "spread_in_decades": 1.9}}, "landing_from_above": {"height_A": 3.31, "nearest_neighbours_A": {"S": [3.46, 3.46, 3.66, 3.66], "Ta": [3.78, 3.89, 3.89]}, "guest_hirshfeld_moment_muB": 0.0, "guest_bader_charge_e": 0.87, "largest_move_of_a_sheet_atom_A": 0.09, "cell_moment_muB": {"rev-vdW-DF2": 0.0, "r²SCAN+rVV10": 0.12, "RPBE": 0.0}, "work_function_of_the_upper_face_eV": 4.8}, "top_of_the_path": {"height_A": 0.02, "nearest_neighbours_A": {"S": [2.85, 2.9, 3.17], "Ta": [3.02, 3.12, 3.26, 3.48, 3.71]}, "guest_hirshfeld_moment_muB": 0.0, "guest_bader_charge_e": 0.69, "sheet_bonds_opened": ["S–Ta from 2.42 to 4.11 Å", "S–Ta from 2.50 to 4.64 Å"], "sheet_bonds_made": ["S–Ta from 5.28 to 2.86 Å", "S–Ta from 4.08 to 2.40 Å"], "largest_move_of_a_sheet_atom_A": 2.43, "cell_moment_muB": {"rev-vdW-DF2": 0.0, "r²SCAN+rVV10": 0.0, "RPBE": 0.0}, "work_function_of_the_upper_face_eV": 5.49, "energy_of_bending_the_sheet_alone_eV": 2.95}, "lower_minimum_with_an_atom_of_the_sheet_out_of_its_place": {"under_the_deepest_that_counts_eV": 0.33, "height_A": -3.4, "from_the_axis_A": 0.44, "nearest_neighbours_A": {"S": [3.22], "Ta": [3.68, 3.92]}, "sheet_bonds_opened": ["S–Ta from 2.50 to 5.69 Å", "S–Ta from 2.48 to 4.36 Å"], "sheet_bonds_made": ["S–Ta from 4.07 to 2.48 Å", "S–Ta from 5.21 to 2.51 Å"]}, "path": {"about": "From above to below, in rev-vdW-DF2, without the finer mesh. Energies count from the landing from above, and the images' include the smearing's entropy.", "steps": [{"minimum_eV": 0.0, "height_A": 3.31, "nearest_neighbours_A": {"S": [3.46, 3.46, 3.66, 3.66], "Ta": [3.78, 3.89, 3.89]}}, {"hop": "climbed", "top_eV": 4.41, "images_height_A": [3.31, 3.49, 3.05, 2.01, 0.02, -1.59, -3.05, -3.26, -3.31], "images_eV": [0.0, 0.65, 2.13, 3.01, 4.42, 3.36, 2.14, 1.22, 0.0], "images_cell_moment_muB": [0, 0, 0, 0, 0, 0, 0, 0, 0]}, {"minimum_eV": 0.0, "height_A": -3.31, "nearest_neighbours_A": {"S": [3.46, 3.46, 3.66, 3.66], "Ta": [3.78, 3.89, 3.89]}}], "crosses_this_far_from_the_axis_A": 0.8, "higher_paths_tops_eV": [4.77, 5.09]}, "structures": {"about": "Cartesian positions in Å, from rev-vdW-DF2, of the guest and of 24 of the sheet's atoms about its way.", "cell": [[13.302, 0.0, 0.0], [-6.651, 11.52, 0.0], [0.0, 0.0, 17.0]], "empty": ["Ta -1.70 0.98 0.00", "Ta -3.27 3.82 0.00", "S -1.63 2.81 1.59", "S -1.63 2.81 -1.59", "Ta 0.00 -1.87 0.00", "S 1.60 -2.83 1.56", "S 1.60 -2.83 -1.56", "Ta 1.62 0.94 0.00", "S 3.25 0.03 1.56", "S 3.25 0.03 -1.56", "Ta -0.02 3.83 0.00", "S 1.65 2.81 1.55", "S 1.65 2.81 -1.55", "Ta 3.28 -1.90 0.00", "Ta 3.32 3.88 0.00", "Ta -4.94 0.92 0.00", "S -3.25 0.01 1.59", "S -3.25 0.01 -1.59", "S -4.98 2.88 1.53", "S -4.98 2.88 -1.53", "Ta -1.70 -4.82 0.00", "Ta -3.33 -1.90 0.00", "S -1.61 -2.83 1.55", "S -1.61 -2.83 -1.55"], "landing_from_above": ["K -0.20 0.12 3.28", "Ta -1.70 0.98 -0.09", "Ta -3.28 3.80 0.01", "S -1.61 2.78 1.57", "S -1.65 2.84 -1.62", "Ta 0.01 -1.87 -0.06", "S 1.59 -2.80 1.55", "S 1.61 -2.86 -1.57", "Ta 1.62 0.93 -0.06", "S 3.22 0.02 1.55", "S 3.28 0.03 -1.57", "Ta -0.01 3.81 -0.02", "S 1.62 2.78 1.55", "S 1.66 2.83 -1.57", "Ta 3.28 -1.89 -0.01", "Ta 3.32 3.86 0.02", "Ta -4.93 0.93 0.01", "S -3.21 0.00 1.57", "S -3.29 0.01 -1.62", "S -4.98 2.87 1.56", "S -5.00 2.88 -1.51", "Ta -1.68 -4.80 0.02", "Ta -3.31 -1.90 -0.02", "S -1.60 -2.79 1.55", "S -1.62 -2.85 -1.57"], "top_of_the_path": ["K -0.66 0.51 0.25", "Ta -3.63 1.08 1.48", "Ta -3.25 3.99 -0.25", "S -1.92 2.75 1.59", "S -1.62 2.87 -1.64", "Ta 0.24 -2.47 0.06", "S 1.88 -2.89 1.69", "S 1.75 -2.81 -1.71", "Ta 2.26 1.14 -0.16", "S 3.50 0.00 1.54", "S 3.43 -0.08 -1.80", "Ta -0.08 3.92 -0.12", "S 1.54 2.80 1.46", "S 1.58 2.87 -1.72", "Ta 3.45 -1.92 -0.06", "Ta 3.38 3.80 -0.11", "Ta -5.34 1.34 -0.75", "S -3.08 -0.73 2.74", "S -3.32 0.06 -0.67", "S -5.04 3.00 1.22", "S -4.95 3.21 -2.05", "Ta -1.63 -4.80 -0.01", "Ta -3.29 -2.10 0.56", "S -1.43 -3.06 1.81", "S -1.70 -2.63 -1.35"]}, "run_times": ["relaxation with rev-vdW-DF2 in our DFT code (3 atoms): 9 s on 8 vCPUs (AMD EPYC).", "starting structures, relaxed by the learned potential PET-MAD-S 1.6 (46 atoms): 27 s on 4 vCPUs (AMD EPYC).", "rev-vdW-DF2 relaxations in our DFT code, with searches for lower electronic states, 20 runs (46 to 47 atoms): 79 to 175 s each on 16 vCPUs (AMD EPYC).", "a search for resting places and paths, by the learned potential PET-MAD-S 1.6 (47 atoms): 763 s on 8 vCPUs (AMD EPYC).", "rev-vdW-DF2 climbing elastic band in our DFT code, with a search for lower electronic states at its top, 3 runs (47 atoms): 469 to 654 s each on 16 vCPUs (AMD EPYC).", "single points in our DFT code, with searches for lower electronic states, by rev-vdW-DF2, r²SCAN+rVV10, RPBE, 5 runs (1 to 47 atoms): 31 to 1,790 s each on 16 vCPUs (AMD EPYC, Intel Xeon Platinum 8488C).", "single points in our DFT code, with searches for lower electronic states, by rev-vdW-DF2 (46 atoms): 98 s on 16 vCPUs (AMD EPYC).", "rev-vdW-DF2 relaxation of the solid metal in our DFT code (1 atoms): 12 s on 8 vCPUs (AMD EPYC)."]}